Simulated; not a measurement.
{"formula": "CuSn(BO3)2", "space_group": "P-1", "property": "magnetic ordering temperature, exchange couplings and magnons", "method": {"name": "r²SCAN+U (U = 3 eV on Cu) fit to collinear orders' energies, with a classical Monte Carlo", "program": "The DFT code and UppASD 6.0.2", "known_error": "Our tests had too few crystals with such spins to give its error."}, "notes": ["The couplings are from the energies of collinear orders, with the relaxed crystal held. 38 runs were made, in cells of up to 40 atoms. The k-meshes have 24 to 60 points.", "The magnons are from linear spin-wave theory without anisotropy.", "Without a U, this fit gave KCuF₃ five times its measured temperature, so with spins on Cu its temperatures may be far too high.", "The Curie–Weiss temperature is much rougher than an ordering temperature, and can have the wrong sign where couplings compete.", "A coupling's neighbours are the number of such pairs that an atom of its first site has, on average.", "With the same couplings, quantum spins S would have mean-field and Curie–Weiss temperatures (S + 1)/S times as large as these classical ones.", "With a U the couplings and magnons may still be too strong. Classical spins order too low, which can hide that in the temperature.", "The values leave out spin–orbit coupling.", "The remaining notes are on the crystal's structure and ground state.", "In our tests on ten oxides and oxychlorides of divalent Cu, the gap in r²SCAN with a U missed measured ones by 0.4 eV on average, and was from 1.0 too narrow to 0.4 too wide.", "r²SCAN+U can choose the wrong magnetic order, or give one to a crystal that really has none."], "caution": "Some of these results are doubtful; see the notes after them.", "structure": {"cell": {"a": 4.665, "b": 4.695, "c": 5.516, "alpha": 89.06, "beta": 67.22, "gamma": 62.21}, "sites": [["Cu", "1a", 0, 0, 0], ["Sn", "1g", 0, 0.5, 0.5], ["B", "2i", 0.4792, 0.7734, 0.2542], ["O", "2i", 0.1997, 0.0602, 0.2468], ["O", "2i", 0.2212, 0.2301, 0.7488], ["O", "2i", 0.4621, 0.4919, 0.2674]], "relaxed_in": "r²SCAN+U (U = 3 eV on Cu)", "starting_structure": "a calculated one from the Alexandria database"}, "values": {"neel_temperature_K": 4.3, "mean_field_temperature_K": 6.0, "curie_weiss_temperature_K": -0.28, "model_keeps_the_order": true, "magnon_bandwidth_meV": 4.6, "fastest_magnon_speed_km_per_s": 1.6, "slowest_magnon_speed_km_per_s": 0.46, "mean_spins_with_what_they_induce_μB": {"Cu": 1.0}, "chief_couplings": [{"pair": "Cu–Cu", "distance_Å": 4.66, "neighbours": 2, "spins": "parallel", "J_meV": 0.37}, {"pair": "Cu–Cu", "distance_Å": 4.7, "neighbours": 2, "spins": "opposed", "J_meV": -0.02}, {"pair": "Cu–Cu", "distance_Å": 5.52, "neighbours": 2, "spins": "opposed", "J_meV": -0.2}, {"pair": "Cu–Cu", "distance_Å": 5.68, "neighbours": 2, "spins": "opposed", "J_meV": -0.04}, {"pair": "Cu–Cu", "distance_Å": 8.01, "neighbours": 2, "spins": "opposed", "J_meV": -0.15}]}, "ground_state": {"method": "r²SCAN+U", "program": "dft", "energy_above_hull_meV_per_atom": 42, "magnetic_order": "antiferromagnetic"}, "notes_on_the_results": {"notes": ["They are fitted to E = −Σ J e·e over pairs of unit vectors, so a positive J favours parallel spins. There are 16 couplings, out to 8.8 Å, which take in those of longer bonds. Of the couplings, 11 are too small to tell from none, and taken as none. The fit misses the energies by 0.02 meV per spin, where those energies span 1.4 meV per spin. So large a misfit could hide weak couplings that matter, so the results are rough.", "All of one atom's couplings add up to: Cu +1.56 meV. In such a sum each counts as positive where it favours this order. In the model, parallel spins lie 0.82 meV per spin above this order, with the structure held.", "In the model this order is stable against every small turn, so no spiral, canting or other order lies lower."]}, "run_times": {"this_property": ["r²SCAN+U single point, 38 runs (spin-polarised): from 8 s (20 atoms, 60 k-points) to 21 s (40 atoms, 36 k-points) on 16 vCPUs (AMD EPYC), summing to 9.2 min.", "UppASD, classical Heisenberg Monte Carlo temperature scan with the model's ground state and spin waves (2 spins and 10 couplings per cell, supercells of some thousands of spins): 27 s on 16 vCPUs (Intel Xeon).", "Together these used 2.6 vCPU-hours."]}}